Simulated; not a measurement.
{"formula": "Ba3La2(CO3)5F2", "space_group": "C2/m", "property": "infrared spectrum", "method": {"name": "r²SCAN, from the harmonic vibrations at Γ and the Born charges", "program": "dft", "known_error": "In our tests of r²SCAN on 200 measured infrared and Raman lines of 41 crystals, half of the frequencies were within 1.6% and nine in ten within 7%, soft ones worst, but no intensity was compared with a measurement."}, "notes": ["By symmetry, the optical modes are 47Ag + 31Bg, seen in Raman spectra alone; and 32Au + 49Bu, seen in infrared spectra alone.", "Only a few kinds of bond are examined in naming a mode's motion, so it may also stretch others.", "The lines are at their harmonic, transverse frequencies. Stability away from Γ wasn't calculated. Intensities are areas, averaged over directions and for a mole of the formula as it's written. A relative one has the largest as 100, and is null where symmetry forbids the line. Brackets give the direction of the field that is absorbed. Only the main shares of the kinetic energy are given.", "The remaining notes are on the crystal's structure and ground state.", "The gap in r²SCAN is typically 20 to 30% too narrow, by our tests."], "values": {"infrared_active_lines": 81, "strongest_line_cm-1": 1429, "its_intensity_km_per_mol": 5914, "total_intensity_km_per_mol": 19468, "highest_polar_longitudinal_frequency_cm-1": 1551, "lines": [{"frequency_cm-1": 50, "symmetry": "Au (∥ b)", "relative_intensity": 0, "raman_active": false, "kinetic_energy": "Ba 88%"}, {"frequency_cm-1": 54, "symmetry": "Ag", "relative_intensity": null, "raman_active": true, "kinetic_energy": "La 46%, O 25%, Ba 19%"}, {"frequency_cm-1": 55, "symmetry": "Bu (⊥ b)", "relative_intensity": 0, "raman_active": false, "kinetic_energy": "Ba 80%"}, {"frequency_cm-1": 61, "symmetry": "Bg", "relative_intensity": null, "raman_active": true, "kinetic_energy": "Ba 46%, La 27%, O 16%"}, {"frequency_cm-1": 63, "symmetry": "Au (∥ b)", "relative_intensity": 0, "raman_active": false, "kinetic_energy": "Ba 80%"}, {"frequency_cm-1": 64, "symmetry": "Bg", "relative_intensity": null, "raman_active": true, "kinetic_energy": "La 47%, O 27%, Ba 17%"}, {"frequency_cm-1": 67, "symmetry": "Au (∥ b)", "relative_intensity": 0, "raman_active": false, "kinetic_energy": "Ba 60%, O 19%, La 15%"}, {"frequency_cm-1": 67, "symmetry": "Ag", "relative_intensity": null, "raman_active": true, "kinetic_energy": "La 35%, Ba 32%, O 21%"}, {"frequency_cm-1": 70, "symmetry": "Bu (⊥ b)", "relative_intensity": 0, "raman_active": false, "kinetic_energy": "Ba 88%"}, {"frequency_cm-1": 72, "symmetry": "Bg", "relative_intensity": null, "raman_active": true, "kinetic_energy": "Ba 53%, O 23%, La 18%"}, {"frequency_cm-1": 74, "symmetry": "Bu (⊥ b)", "relative_intensity": 0, "raman_active": false, "kinetic_energy": "Ba 68%, La 21%"}, {"frequency_cm-1": 76, "symmetry": "Ag", "relative_intensity": null, "raman_active": true, "kinetic_energy": "Ba 67%, La 18%"}, {"frequency_cm-1": 82, "symmetry": "Au (∥ b)", "relative_intensity": 0, "raman_active": false, "kinetic_energy": "Ba 48%, La 36%"}, {"frequency_cm-1": 85, "symmetry": "Bu (⊥ b)", "relative_intensity": 0, "raman_active": false, "kinetic_energy": "Ba 59%, La 26%"}, {"frequency_cm-1": 86, "symmetry": "Au (∥ b)", "relative_intensity": 0, "raman_active": false, "kinetic_energy": "Ba 41%, O 32%, La 19%"}, {"frequency_cm-1": 88, "symmetry": "Bu (⊥ b)", "relative_intensity": 0, "raman_active": false, "kinetic_energy": "Ba 79%"}, {"frequency_cm-1": 90, "symmetry": "Bg", "relative_intensity": null, "raman_active": true, "kinetic_energy": "Ba 57%, La 22%"}, {"frequency_cm-1": 97, "symmetry": "Ag", "relative_intensity": null, "raman_active": true, "kinetic_energy": "Ba 69%, La 15%"}, {"frequency_cm-1": 99, "symmetry": "Au (∥ b)", "relative_intensity": 0, "raman_active": false, "kinetic_energy": "O 78%", "motion": "turns CO₃ groups"}, {"frequency_cm-1": 100, "symmetry": "Bu (⊥ b)", "relative_intensity": 0, "raman_active": false, "kinetic_energy": "Ba 81%"}, {"frequency_cm-1": 105, "symmetry": "Ag", "relative_intensity": null, "raman_active": true, "kinetic_energy": "La 42%, Ba 29%, O 20%"}, {"frequency_cm-1": 107, "symmetry": "Bg", "relative_intensity": null, "raman_active": true, "kinetic_energy": "O 89%", "motion": "turns CO₃ groups"}, {"frequency_cm-1": 107, "symmetry": "Au (∥ b)", "relative_intensity": 0, "raman_active": false, "kinetic_energy": "O 83%", "motion": "turns CO₃ groups"}, {"frequency_cm-1": 111, "symmetry": "Bu (⊥ b)", "relative_intensity": 0, "raman_active": false, "kinetic_energy": "Ba 31%, O 29%, La 28%"}, {"frequency_cm-1": 114, "symmetry": "Bg", "relative_intensity": null, "raman_active": true, "kinetic_energy": "O 87%", "motion": "turns CO₃ groups"}, {"frequency_cm-1": 117, "symmetry": "Ag", "relative_intensity": null, "raman_active": true, "kinetic_energy": "Ba 62%, La 17%"}, {"frequency_cm-1": 118, "symmetry": "Bu (⊥ b)", "relative_intensity": 0, "raman_active": false, "kinetic_energy": "Ba 55%, La 24%"}, {"frequency_cm-1": 125, "symmetry": "Ag", "relative_intensity": null, "raman_active": true, "kinetic_energy": "O 31%, La 29%, F 23%"}, {"frequency_cm-1": 128, "symmetry": "Bu (⊥ b)", "relative_intensity": 3, "raman_active": false, "kinetic_energy": "Ba 50%, O 29%"}, {"frequency_cm-1": 131, "symmetry": "Bu (⊥ b)", "relative_intensity": 0, "raman_active": false, "kinetic_energy": "O 27%, F 27%, Ba 23%"}, {"frequency_cm-1": 131, "symmetry": "Au (∥ b)", "relative_intensity": 0, "raman_active": false, "kinetic_energy": "O 49%, F 32%"}, {"frequency_cm-1": 131, "symmetry": "Ag", "relative_intensity": null, "raman_active": true, "kinetic_energy": "O 49%, Ba 26%, La 17%"}, {"frequency_cm-1": 133, "symmetry": "Bg", "relative_intensity": null, "raman_active": true, "kinetic_energy": "F 49%, O 42%"}, {"frequency_cm-1": 138, "symmetry": "Au (∥ b)", "relative_intensity": 1, "raman_active": false, "kinetic_energy": "O 57%, F 29%"}, {"frequency_cm-1": 144, "symmetry": "Bg", "relative_intensity": null, "raman_active": true, "kinetic_energy": "O 53%, F 21%, La 18%"}, {"frequency_cm-1": 146, "symmetry": "Ag", "relative_intensity": null, "raman_active": true, "kinetic_energy": "Ba 52%, O 25%"}, {"frequency_cm-1": 148, "symmetry": "Bg", "relative_intensity": null, "raman_active": true, "kinetic_energy": "O 81%"}, {"frequency_cm-1": 149, "symmetry": "Bu (⊥ b)", "relative_intensity": 3, "raman_active": false, "kinetic_energy": "O 58%, Ba 24%"}, {"frequency_cm-1": 150, "symmetry": "Au (∥ b)", "relative_intensity": 4, "raman_active": false, "kinetic_energy": "O 64%", "motion": "shifts CO₃ groups"}, {"frequency_cm-1": 155, "symmetry": "Bg", "relative_intensity": null, "raman_active": true, "kinetic_energy": "O 63%, F 26%", "motion": "turns CO₃ groups"}, {"frequency_cm-1": 158, "symmetry": "Bu (⊥ b)", "relative_intensity": 5, "raman_active": false, "kinetic_energy": "O 44%, F 27%, Ba 15%"}, {"frequency_cm-1": 161, "symmetry": "Au (∥ b)", "relative_intensity": 0, "raman_active": false, "kinetic_energy": "O 64%, F 26%"}, {"frequency_cm-1": 163, "symmetry": "Bu (⊥ b)", "relative_intensity": 4, "raman_active": false, "kinetic_energy": "O 44%, Ba 25%"}, {"frequency_cm-1": 163, "symmetry": "Ag", "relative_intensity": null, "raman_active": true, "kinetic_energy": "O 54%, F 24%"}, {"frequency_cm-1": 164, "symmetry": "Au (∥ b)", "relative_intensity": 1, "raman_active": false, "kinetic_energy": "O 71%", "motion": "shifts CO₃ groups"}, {"frequency_cm-1": 166, "symmetry": "Bu (⊥ b)", "relative_intensity": 0, "raman_active": false, "kinetic_energy": "O 59%, La 28%"}, {"frequency_cm-1": 167, "symmetry": "Ag", "relative_intensity": null, "raman_active": true, "kinetic_energy": "O 52%, La 29%"}, {"frequency_cm-1": 167, "symmetry": "Au (∥ b)", "relative_intensity": 5, "raman_active": false, "kinetic_energy": "O 75%", "motion": "turns CO₃ groups"}, {"frequency_cm-1": 175, "symmetry": "Bg", "relative_intensity": null, "raman_active": true, "kinetic_energy": "O 70%"}, {"frequency_cm-1": 177, "symmetry": "Bg", "relative_intensity": null, "raman_active": true, "kinetic_energy": "O 74%", "motion": "shifts CO₃ groups"}, {"frequency_cm-1": 178, "symmetry": "Bu (⊥ b)", "relative_intensity": 1, "raman_active": false, "kinetic_energy": "O 72%", "motion": "shifts CO₃ groups"}, {"frequency_cm-1": 178, "symmetry": "Ag", "relative_intensity": null, "raman_active": true, "kinetic_energy": "O 60%, La 21%"}, {"frequency_cm-1": 179, "symmetry": "Au (∥ b)", "relative_intensity": 0, "raman_active": false, "kinetic_energy": "O 77%", "motion": "stretches La–O"}, {"frequency_cm-1": 180, "symmetry": "Bg", "relative_intensity": null, "raman_active": true, "kinetic_energy": "O 61%, F 19%"}, {"frequency_cm-1": 184, "symmetry": "Bu (⊥ b)", "relative_intensity": 1, "raman_active": false, "kinetic_energy": "O 51%, F 29%"}, {"frequency_cm-1": 184, "symmetry": "Ag", "relative_intensity": null, "raman_active": true, "kinetic_energy": "O 65%, La 19%", "motion": "shifts CO₃ groups"}, {"frequency_cm-1": 186, "symmetry": "Bg", "relative_intensity": null, "raman_active": true, "kinetic_energy": "O 84%", "motion": "shifts CO₃ groups"}, {"frequency_cm-1": 187, "symmetry": "Au (∥ b)", "relative_intensity": 0, "raman_active": false, "kinetic_energy": "O 76%", "motion": "shifts CO₃ groups"}, {"frequency_cm-1": 188, "symmetry": "Bu (⊥ b)", "relative_intensity": 7, "raman_active": false, "kinetic_energy": "O 66%, La 19%", "motion": "shifts CO₃ groups"}, {"frequency_cm-1": 192, "symmetry": "Au (∥ b)", "relative_intensity": 1, "raman_active": false, "kinetic_energy": "O 79%", "motion": "turns CO₃ groups"}, {"frequency_cm-1": 192, "symmetry": "Bg", "relative_intensity": null, "raman_active": true, "kinetic_energy": "O 92%", "motion": "turns CO₃ groups"}, {"frequency_cm-1": 196, "symmetry": "Ag", "relative_intensity": null, "raman_active": true, "kinetic_energy": "O 66%"}, {"frequency_cm-1": 196, "symmetry": "Bu (⊥ b)", "relative_intensity": 5, "raman_active": false, "kinetic_energy": "O 43%, La 39%"}, {"frequency_cm-1": 197, "symmetry": "Ag", "relative_intensity": null, "raman_active": true, "kinetic_energy": "O 77%", "motion": "shifts CO₃ groups"}, {"frequency_cm-1": 200, "symmetry": "Ag", "relative_intensity": null, "raman_active": true, "kinetic_energy": "O 48%, F 31%", "motion": "shifts CO₃ groups"}, {"frequency_cm-1": 201, "symmetry": "Bg", "relative_intensity": null, "raman_active": true, "kinetic_energy": "O 78%, F 18%", "motion": "turns CO₃ groups"}, {"frequency_cm-1": 202, "symmetry": "Au (∥ b)", "relative_intensity": 0, "raman_active": false, "kinetic_energy": "O 80%", "motion": "turns CO₃ groups"}, {"frequency_cm-1": 204, "symmetry": "Bu (⊥ b)", "relative_intensity": 3, "raman_active": false, "kinetic_energy": "O 35%, F 35%, La 19%"}, {"frequency_cm-1": 208, "symmetry": "Au (∥ b)", "relative_intensity": 4, "raman_active": false, "kinetic_energy": "O 80%", "motion": "turns CO₃ groups"}, {"frequency_cm-1": 212, "symmetry": "Bg", "relative_intensity": null, "raman_active": true, "kinetic_energy": "O 92%", "motion": "turns CO₃ groups"}, {"frequency_cm-1": 212, "symmetry": "Bu (⊥ b)", "relative_intensity": 2, "raman_active": false, "kinetic_energy": "O 74%"}, {"frequency_cm-1": 213, "symmetry": "Ag", "relative_intensity": null, "raman_active": true, "kinetic_energy": "O 56%, F 17%, La 15%"}, {"frequency_cm-1": 214, "symmetry": "Au (∥ b)", "relative_intensity": 0, "raman_active": false, "kinetic_energy": "O 96%", "motion": "turns CO₃ groups"}, {"frequency_cm-1": 218, "symmetry": "Bg", "relative_intensity": null, "raman_active": true, "kinetic_energy": "O 79%, F 18%", "motion": "turns CO₃ groups"}, {"frequency_cm-1": 218, "symmetry": "Ag", "relative_intensity": null, "raman_active": true, "kinetic_energy": "O 70%, F 18%"}, {"frequency_cm-1": 219, "symmetry": "Bu (⊥ b)", "relative_intensity": 0, "raman_active": false, "kinetic_energy": "O 77%", "motion": "shifts CO₃ groups"}, {"frequency_cm-1": 221, "symmetry": "Au (∥ b)", "relative_intensity": 2, "raman_active": false, "kinetic_energy": "O 98%", "motion": "turns CO₃ groups"}, {"frequency_cm-1": 227, "symmetry": "Bu (⊥ b)", "relative_intensity": 1, "raman_active": false, "kinetic_energy": "O 70%, F 17%"}, {"frequency_cm-1": 231, "symmetry": "Bg", "relative_intensity": null, "raman_active": true, "kinetic_energy": "O 91%", "motion": "turns CO₃ groups"}, {"frequency_cm-1": 233, "symmetry": "Ag", "relative_intensity": null, "raman_active": true, "kinetic_energy": "O 72%", "motion": "shifts CO₃ groups"}, {"frequency_cm-1": 233, "symmetry": "Ag", "relative_intensity": null, "raman_active": true, "kinetic_energy": "O 67%, C 17%", "motion": "shifts CO₃ groups"}, {"frequency_cm-1": 234, "symmetry": "Au (∥ b)", "relative_intensity": 0, "raman_active": false, "kinetic_energy": "O 79%, F 17%", "motion": "turns CO₃ groups"}, {"frequency_cm-1": 237, "symmetry": "Bg", "relative_intensity": null, "raman_active": true, "kinetic_energy": "O 92%", "motion": "turns CO₃ groups"}, {"frequency_cm-1": 239, "symmetry": "Ag", "relative_intensity": null, "raman_active": true, "kinetic_energy": "O 59%, F 21%", "motion": "shifts CO₃ groups"}, {"frequency_cm-1": 243, "symmetry": "Bu (⊥ b)", "relative_intensity": 1, "raman_active": false, "kinetic_energy": "O 76%"}, {"frequency_cm-1": 244, "symmetry": "Bu (⊥ b)", "relative_intensity": 3, "raman_active": false, "kinetic_energy": "O 58%, F 19%"}, {"frequency_cm-1": 259, "symmetry": "Bu (⊥ b)", "relative_intensity": 0, "raman_active": false, "kinetic_energy": "O 80%", "motion": "shifts CO₃ groups"}, {"frequency_cm-1": 261, "symmetry": "Au (∥ b)", "relative_intensity": 0, "raman_active": false, "kinetic_energy": "O 98%", "motion": "turns CO₃ groups"}, {"frequency_cm-1": 261, "symmetry": "Bg", "relative_intensity": null, "raman_active": true, "kinetic_energy": "O 99%", "motion": "turns CO₃ groups"}, {"frequency_cm-1": 262, "symmetry": "Ag", "relative_intensity": null, "raman_active": true, "kinetic_energy": "O 66%, F 29%", "motion": "turns CO₃ groups"}, {"frequency_cm-1": 267, "symmetry": "Ag", "relative_intensity": null, "raman_active": true, "kinetic_energy": "O 83%", "motion": "turns CO₃ groups"}, {"frequency_cm-1": 276, "symmetry": "Bu (⊥ b)", "relative_intensity": 0, "raman_active": false, "kinetic_energy": "O 67%, F 22%"}, {"frequency_cm-1": 288, "symmetry": "Ag", "relative_intensity": null, "raman_active": true, "kinetic_energy": "O 63%, F 24%"}, {"frequency_cm-1": 291, "symmetry": "Ag", "relative_intensity": null, "raman_active": true, "kinetic_energy": "O 66%"}, {"frequency_cm-1": 294, "symmetry": "Bu (⊥ b)", "relative_intensity": 0, "raman_active": false, "kinetic_energy": "O 63%, F 19%"}, {"frequency_cm-1": 310, "symmetry": "Bu (⊥ b)", "relative_intensity": 0, "raman_active": false, "kinetic_energy": "F 45%, O 44%"}, {"frequency_cm-1": 321, "symmetry": "Ag", "relative_intensity": null, "raman_active": true, "kinetic_energy": "O 47%, F 43%"}, {"frequency_cm-1": 322, "symmetry": "Bu (⊥ b)", "relative_intensity": 2, "raman_active": false, "kinetic_energy": "F 70%, O 17%", "motion": "stretches La–F"}, {"frequency_cm-1": 325, "symmetry": "Ag", "relative_intensity": null, "raman_active": true, "kinetic_energy": "F 64%, La 20%", "motion": "stretches La–F"}, {"frequency_cm-1": 679, "symmetry": "Bg", "relative_intensity": null, "raman_active": true, "kinetic_energy": "O 92%", "motion": "bends CO₃ groups"}, {"frequency_cm-1": 679, "symmetry": "Au (∥ b)", "relative_intensity": 0, "raman_active": false, "kinetic_energy": "O 92%", "motion": "bends CO₃ groups"}, {"frequency_cm-1": 684, "symmetry": "Ag", "relative_intensity": null, "raman_active": true, "kinetic_energy": "O 92%", "motion": "bends CO₃ groups"}, {"frequency_cm-1": 685, "symmetry": "Bu (⊥ b)", "relative_intensity": 0, "raman_active": false, "kinetic_energy": "O 91%", "motion": "bends CO₃ groups"}, {"frequency_cm-1": 687, "symmetry": "Au (∥ b)", "relative_intensity": 0, "raman_active": false, "kinetic_energy": "O 92%", "motion": "bends CO₃ groups"}, {"frequency_cm-1": 688, "symmetry": "Bg", "relative_intensity": null, "raman_active": true, "kinetic_energy": "O 92%", "motion": "bends CO₃ groups"}, {"frequency_cm-1": 690, "symmetry": "Bu (⊥ b)", "relative_intensity": 0, "raman_active": false, "kinetic_energy": "O 91%", "motion": "bends CO₃ groups"}, {"frequency_cm-1": 694, "symmetry": "Ag", "relative_intensity": null, "raman_active": true, "kinetic_energy": "O 92%", "motion": "bends CO₃ groups"}, {"frequency_cm-1": 695, "symmetry": "Bg", "relative_intensity": null, "raman_active": true, "kinetic_energy": "O 92%", "motion": "bends CO₃ groups"}, {"frequency_cm-1": 695, "symmetry": "Au (∥ b)", "relative_intensity": 0, "raman_active": false, "kinetic_energy": "O 92%", "motion": "bends CO₃ groups"}, {"frequency_cm-1": 700, "symmetry": "Ag", "relative_intensity": null, "raman_active": true, "kinetic_energy": "O 93%", "motion": "bends CO₃ groups"}, {"frequency_cm-1": 702, "symmetry": "Bu (⊥ b)", "relative_intensity": 1, "raman_active": false, "kinetic_energy": "O 93%", "motion": "bends CO₃ groups"}, {"frequency_cm-1": 708, "symmetry": "Au (∥ b)", "relative_intensity": 1, "raman_active": false, "kinetic_energy": "O 92%", "motion": "bends CO₃ groups"}, {"frequency_cm-1": 709, "symmetry": "Bg", "relative_intensity": null, "raman_active": true, "kinetic_energy": "O 92%", "motion": "bends CO₃ groups"}, {"frequency_cm-1": 712, "symmetry": "Au (∥ b)", "relative_intensity": 0, "raman_active": false, "kinetic_energy": "O 93%", "motion": "bends CO₃ groups"}, {"frequency_cm-1": 712, "symmetry": "Bg", "relative_intensity": null, "raman_active": true, "kinetic_energy": "O 93%", "motion": "bends CO₃ groups"}, {"frequency_cm-1": 714, "symmetry": "Ag", "relative_intensity": null, "raman_active": true, "kinetic_energy": "O 92%", "motion": "bends CO₃ groups"}, {"frequency_cm-1": 714, "symmetry": "Bu (⊥ b)", "relative_intensity": 0, "raman_active": false, "kinetic_energy": "O 93%", "motion": "bends CO₃ groups"}, {"frequency_cm-1": 725, "symmetry": "Ag", "relative_intensity": null, "raman_active": true, "kinetic_energy": "O 92%", "motion": "bends CO₃ groups"}, {"frequency_cm-1": 726, "symmetry": "Bu (⊥ b)", "relative_intensity": 0, "raman_active": false, "kinetic_energy": "O 92%", "motion": "bends CO₃ groups"}, {"frequency_cm-1": 852, "symmetry": "Bu (⊥ b)", "relative_intensity": 2, "raman_active": false, "kinetic_energy": "C 78%, O 22%", "motion": "bends CO₃ groups"}, {"frequency_cm-1": 852, "symmetry": "Ag", "relative_intensity": null, "raman_active": true, "kinetic_energy": "C 78%, O 22%", "motion": "bends CO₃ groups"}, {"frequency_cm-1": 854, "symmetry": "Bu (⊥ b)", "relative_intensity": 1, "raman_active": false, "kinetic_energy": "C 78%, O 22%", "motion": "bends CO₃ groups"}, {"frequency_cm-1": 855, "symmetry": "Ag", "relative_intensity": null, "raman_active": true, "kinetic_energy": "C 78%, O 22%", "motion": "bends CO₃ groups"}, {"frequency_cm-1": 859, "symmetry": "Bu (⊥ b)", "relative_intensity": 0, "raman_active": false, "kinetic_energy": "C 78%, O 22%", "motion": "bends CO₃ groups"}, {"frequency_cm-1": 860, "symmetry": "Ag", "relative_intensity": null, "raman_active": true, "kinetic_energy": "C 78%, O 22%", "motion": "bends CO₃ groups"}, {"frequency_cm-1": 864, "symmetry": "Ag", "relative_intensity": null, "raman_active": true, "kinetic_energy": "C 79%, O 21%", "motion": "bends CO₃ groups"}, {"frequency_cm-1": 866, "symmetry": "Bu (⊥ b)", "relative_intensity": 0, "raman_active": false, "kinetic_energy": "C 78%, O 22%", "motion": "bends CO₃ groups"}, {"frequency_cm-1": 869, "symmetry": "Bu (⊥ b)", "relative_intensity": 2, "raman_active": false, "kinetic_energy": "C 78%, O 22%", "motion": "bends CO₃ groups"}, {"frequency_cm-1": 871, "symmetry": "Ag", "relative_intensity": null, "raman_active": true, "kinetic_energy": "C 77%, O 23%", "motion": "bends CO₃ groups"}, {"frequency_cm-1": 1081, "symmetry": "Ag", "relative_intensity": null, "raman_active": true, "kinetic_energy": "O 100%", "motion": "stretches C–O symmetrically"}, {"frequency_cm-1": 1081, "symmetry": "Bu (⊥ b)", "relative_intensity": 0, "raman_active": false, "kinetic_energy": "O 100%", "motion": "stretches C–O symmetrically"}, {"frequency_cm-1": 1090, "symmetry": "Bu (⊥ b)", "relative_intensity": 0, "raman_active": false, "kinetic_energy": "O 100%", "motion": "stretches C–O symmetrically"}, {"frequency_cm-1": 1091, "symmetry": "Ag", "relative_intensity": null, "raman_active": true, "kinetic_energy": "O 100%", "motion": "stretches C–O symmetrically"}, {"frequency_cm-1": 1094, "symmetry": "Bu (⊥ b)", "relative_intensity": 0, "raman_active": false, "kinetic_energy": "O 100%", "motion": "stretches C–O symmetrically"}, {"frequency_cm-1": 1095, "symmetry": "Ag", "relative_intensity": null, "raman_active": true, "kinetic_energy": "O 100%", "motion": "stretches C–O symmetrically"}, {"frequency_cm-1": 1097, "symmetry": "Ag", "relative_intensity": null, "raman_active": true, "kinetic_energy": "O 100%", "motion": "stretches C–O symmetrically"}, {"frequency_cm-1": 1098, "symmetry": "Bu (⊥ b)", "relative_intensity": 0, "raman_active": false, "kinetic_energy": "O 100%", "motion": "stretches C–O symmetrically"}, {"frequency_cm-1": 1102, "symmetry": "Bu (⊥ b)", "relative_intensity": 0, "raman_active": false, "kinetic_energy": "O 100%", "motion": "stretches C–O symmetrically"}, {"frequency_cm-1": 1102, "symmetry": "Ag", "relative_intensity": null, "raman_active": true, "kinetic_energy": "O 100%", "motion": "stretches C–O symmetrically"}, {"frequency_cm-1": 1394, "symmetry": "Bg", "relative_intensity": null, "raman_active": true, "kinetic_energy": "C 74%, O 26%", "motion": "stretches C–O antisymmetrically"}, {"frequency_cm-1": 1395, "symmetry": "Au (∥ b)", "relative_intensity": 69, "raman_active": false, "kinetic_energy": "C 74%, O 26%", "motion": "stretches C–O antisymmetrically"}, {"frequency_cm-1": 1416, "symmetry": "Au (∥ b)", "relative_intensity": 4, "raman_active": false, "kinetic_energy": "C 74%, O 26%", "motion": "stretches C–O antisymmetrically"}, {"frequency_cm-1": 1421, "symmetry": "Bg", "relative_intensity": null, "raman_active": true, "kinetic_energy": "C 74%, O 26%", "motion": "stretches C–O antisymmetrically"}, {"frequency_cm-1": 1429, "symmetry": "Bu (⊥ b)", "relative_intensity": 100, "raman_active": false, "kinetic_energy": "C 73%, O 27%", "motion": "stretches C–O antisymmetrically"}, {"frequency_cm-1": 1431, "symmetry": "Bg", "relative_intensity": null, "raman_active": true, "kinetic_energy": "C 73%, O 27%", "motion": "stretches C–O antisymmetrically"}, {"frequency_cm-1": 1433, "symmetry": "Au (∥ b)", "relative_intensity": 18, "raman_active": false, "kinetic_energy": "C 73%, O 27%", "motion": "stretches C–O antisymmetrically"}, {"frequency_cm-1": 1450, "symmetry": "Ag", "relative_intensity": null, "raman_active": true, "kinetic_energy": "C 73%, O 27%", "motion": "stretches C–O antisymmetrically"}, {"frequency_cm-1": 1454, "symmetry": "Bu (⊥ b)", "relative_intensity": 15, "raman_active": false, "kinetic_energy": "C 73%, O 27%", "motion": "stretches C–O antisymmetrically"}, {"frequency_cm-1": 1468, "symmetry": "Ag", "relative_intensity": null, "raman_active": true, "kinetic_energy": "C 73%, O 27%", "motion": "stretches C–O antisymmetrically"}, {"frequency_cm-1": 1469, "symmetry": "Bu (⊥ b)", "relative_intensity": 8, "raman_active": false, "kinetic_energy": "C 73%, O 27%", "motion": "stretches C–O antisymmetrically"}, {"frequency_cm-1": 1469, "symmetry": "Au (∥ b)", "relative_intensity": 14, "raman_active": false, "kinetic_energy": "C 74%, O 26%", "motion": "stretches C–O antisymmetrically"}, {"frequency_cm-1": 1478, "symmetry": "Ag", "relative_intensity": null, "raman_active": true, "kinetic_energy": "C 73%, O 27%", "motion": "stretches C–O antisymmetrically"}, {"frequency_cm-1": 1480, "symmetry": "Bg", "relative_intensity": null, "raman_active": true, "kinetic_energy": "C 73%, O 27%", "motion": "stretches C–O antisymmetrically"}, {"frequency_cm-1": 1481, "symmetry": "Au (∥ b)", "relative_intensity": 18, "raman_active": false, "kinetic_energy": "C 73%, O 27%", "motion": "stretches C–O antisymmetrically"}, {"frequency_cm-1": 1483, "symmetry": "Bu (⊥ b)", "relative_intensity": 3, "raman_active": false, "kinetic_energy": "C 73%, O 27%", "motion": "stretches C–O antisymmetrically"}, {"frequency_cm-1": 1484, "symmetry": "Bg", "relative_intensity": null, "raman_active": true, "kinetic_energy": "C 73%, O 27%", "motion": "stretches C–O antisymmetrically"}, {"frequency_cm-1": 1506, "symmetry": "Ag", "relative_intensity": null, "raman_active": true, "kinetic_energy": "C 71%, O 29%", "motion": "stretches C–O antisymmetrically"}, {"frequency_cm-1": 1538, "symmetry": "Bu (⊥ b)", "relative_intensity": 0, "raman_active": false, "kinetic_energy": "C 71%, O 29%", "motion": "stretches C–O antisymmetrically"}, {"frequency_cm-1": 1538, "symmetry": "Ag", "relative_intensity": null, "raman_active": true, "kinetic_energy": "C 71%, O 29%", "motion": "stretches C–O antisymmetrically"}]}, "structure": {"cell": {"a": 21.49, "b": 5.106, "c": 13.275, "beta": 94.81}, "sites": [["Ba", "2a", 0, 0, 0], ["Ba", "2d", 0, 0.5, 0.5], ["Ba", "4i", 0.1862, 0, 0.5954], ["Ba", "4i", 0.3075, 0, 0.8995], ["La", "4i", 0.1001, 0, 0.3155], ["La", "4i", 0.3948, 0, 0.2121], ["C", "4i", 0.0414, 0, 0.6996], ["C", "4i", 0.1503, 0, 0.9612], ["C", "4i", 0.254, 0, 0.2244], ["C", "4i", 0.3391, 0, 0.5969], ["C", "4i", 0.4516, 0, 0.8545], ["O", "4i", 0.0993, 0, 0.7336], ["O", "4i", 0.1943, 0, 0.2194], ["O", "4i", 0.2058, 0, 0.0036], ["O", "4i", 0.3974, 0, 0.6305], ["O", "4i", 0.4905, 0, 0.1131], ["O", "8j", 0.0125, 0.2182, 0.6858], ["O", "8j", 0.0779, 0.2817, 0.1584], ["O", "8j", 0.1211, 0.2178, 0.9426], ["O", "8j", 0.1895, 0.2808, 0.4167], ["O", "8j", 0.2153, 0.2832, 0.7754], ["F", "4i", 0.073, 0, 0.4861], ["F", "4i", 0.3747, 0, 0.388]], "relaxed_in": "r²SCAN", "starting_structure": "a measured one from the Crystallography Open Database"}, "ground_state": {"method": "r²SCAN", "program": "dft", "energy_above_hull_meV_per_atom": 0, "magnetic_order": "none"}, "notes_on_the_results": {"notes": ["The Born charges, as means over directions and each element's atoms, are 2.72 for Ba, 4.17 for La, 2.24 for C, −1.67 for O and −1.33 for F. A line's dipole needn't follow from the mean Born charges, since their principal values run from 0.20 to 3.66 for C, from −3.28 to −0.79 for O and from −1.72 to −1.07 for F."]}, "run_times": {"this_property": ["r²SCAN DFPT Γ-point phonons, permittivity and Born charges with their ground state (54 atoms, 25 k-points, further k-points of its own for the field's response): 5.0 min on 16 vCPUs (Intel Xeon)."]}}